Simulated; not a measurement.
{"formula": "CsMn2P2", "space_group": "I4/mmm", "property": "altermagnetism and spin splitting", "method": {"name": "r²SCAN", "program": "dft", "known_error": "Its classing of a given order agreed with a second analysis for all 137 antiferromagnets in our tests, so it is as sure as the calculated order and structure."}, "notes": ["In the calculated order, spins are opposed in all of the Mn–Mn pairs at 2.95 Å and in none at 4.18 Å. The real crystal's pattern can be another.", "The remaining notes are on the crystal's structure and ground state.", "r²SCAN can give a metal moments that are too large, or that the real one lacks, and can choose the wrong order.", "r²SCAN's large moments on Mn made several metals' volumes over 5% too large in our tests."], "values": {"is_altermagnet": false, "largest_spin_moment_within_a_sphere_μB": 3.5}, "measured": ["Measured: ordered moment 2.94 μB (for Mn, at 3.5 K, by neutron diffraction, on a powder)."], "structure": {"cell": {"a": 4.178, "c": 13.954}, "sites": [["Cs", "2a", 0, 0, 0], ["Mn", "4d", 0, 0.5, 0.25], ["P", "4e", 0, 0, 0.3319]], "relaxed_in": "r²SCAN", "starting_structure": "a measured one from the Crystallography Open Database"}, "ground_state": {"method": "r²SCAN", "program": "dft", "energy_above_hull_meV_per_atom": 0, "magnetic_order": "antiferromagnetic"}, "notes_on_the_results": {"notes": ["It isn't an altermagnet, since a translation takes one spin's atoms to the other's, which makes the two spins' bands the same at every k-point. None of the orders that were searched is one."]}}